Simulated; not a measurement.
{"formula": "BaAg2Au", "space_group": "R-3m", "property": "relaxed structure and formation energy", "method": {"name": "r²SCAN", "program": "dft", "known_error": "On alloys and other crystals with few anions or none in our tests, it missed measured formation enthalpies by 0.05 eV per atom and volumes by 1.5% on average. Its competing phases and elements may have used any of our builds. Put on one zero, their energies agreed within 0.13 meV per atom in nine of ten, but about one magnetic run in fifty ended in another state."}, "notes": ["A learned potential took the relaxation's first steps, and DFT finished it. No distortion of lower symmetry was looked for, except any that an order of spins or orbitals brings, so the crystal may be unstable against one.", "The values with spin–orbit coupling rest on a further run, with no atom moved. All the others leave it out.", "The hull is built from a list of measured and predicted phases of these elements, in the same method. Most of those were relaxed by a learned potential and then loosely by DFT, which in a few left the potential's cell as it was.", "In our tests the cohesive energies of 22 transition metals missed by 0.4 eV per atom on average, and a compound carries its elements' errors in proportion.", "The states at the Fermi level are averaged over about 0.1 eV.", "The formation energy is relative to bcc Ba, fcc Ag and fcc Au.", "Our list of phases has no other structure of this formula, so none was compared."], "values": {"formation_energy_eV_per_atom": -0.328, "energy_above_hull_meV_per_atom": 108, "cohesive_energy_eV_per_atom": 3.13, "band_gap_eV": 0.0, "states_at_fermi_level_per_eV_per_atom": 0.4, "unenhanced_sommerfeld_coefficient_mJ_per_K2_per_mol_of_atoms": 0.94, "density_g_per_cm3": 8.49, "volume_Å3_per_atom": 26.89, "magnetic_order": "none", "formation_energy_with_spin_orbit_eV_per_atom": -0.327, "band_gap_with_spin_orbit_eV": 0.0, "states_at_fermi_level_with_spin_orbit_per_eV_per_atom": 0.41, "dimensions_of_bonding": 3, "is_polar": false, "nearest_neighbours_Å": {"Ag–Au": 2.8, "Ba–Ag": 3.28}, "neighbours": {"Ba": "8 Ag (2 at 3.28 and 6 at 3.52 Å) and 6 Au at 3.88 Å", "Ag": "3 Au at 2.80 Å, 3 Ag at 2.96 Å and 4 Ba (1 at 3.28 and 3 at 3.52 Å)", "Au": "6 Ag at 2.80 Å and 6 Ba at 3.88 Å [distorted icosahedron]"}, "lowest_mixture_of_other_formulas": [{"formula": "BaAgAu", "space_group": "P-6m2", "share_of_atoms": 0.545, "formation_energy_eV_per_atom": -0.58, "structure_is_from": "OQMD"}, {"formula": "BaAg13", "space_group": "Fm-3c", "share_of_atoms": 0.318, "formation_energy_eV_per_atom": -0.075, "structure_is_by_analogy": true}, {"formula": "Ba2AgAu3", "space_group": "Fmmm", "share_of_atoms": 0.136, "formation_energy_eV_per_atom": -0.703, "structure_is_from": "Alexandria"}], "energy_above_that_mixture_meV_per_atom": 108}, "structure": {"cell": {"a": 4.764, "c": 16.418}, "sites": [["Ba", "3a", 0, 0, 0], ["Ag", "6c", 0, 0, 0.1999], ["Au", "3b", 0, 0, 0.5]], "relaxed_in": "r²SCAN", "before_relaxation": {"source": "a calculated one from the Alexandria database", "space_group": "R-3m", "cell": {"a": 4.823, "c": 16.476}, "sites": [["Ba", "3a", 0, 0, 0], ["Ag", "6c", 0, 0, 0.2012], ["Au", "3b", 0, 0, 0.5]]}}, "notes_on_the_results": {"notes": ["No lower state came from starting with parallel spins."]}, "run_times": {"relaxation_and_ground_state": ["The learned potential PET-MAD, first guess at the structure, which DFT may not use (4 atoms): 14 s on 4 vCPUs (AMD EPYC).", "r²SCAN single point, 4 runs (4 atoms): from 5 s (108 k-points, spin-polarised) to 10 s (320 k-points, spin-polarised, light settings) on 4 vCPUs (Intel Xeon), summing to 30 s.", "r²SCAN relaxation (4 atoms, 432 k-points, 4 steps): 10 s on 4 vCPUs (Intel Xeon).", "r²SCAN relaxation (4 atoms, 1,960 k-points, 5 steps): 18 s on 16 vCPUs (Intel Xeon).", "r²SCAN single point with band energies (4 atoms, 448 k-points, bands at 196 k-points): 22 s on 4 vCPUs (Intel Xeon).", "r²SCAN single point with density of states (4 atoms, 1,600 k-points): 31 s on 4 vCPUs (Intel Xeon).", "r²SCAN+SOC single point with density of states (4 atoms, 1,600 k-points): 20 s on 16 vCPUs (Intel Xeon).", "Together these used 17 vCPU-minutes."]}}